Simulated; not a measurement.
{"material": "amorphous Sn₀.₇Hf₀.₃O₂ on GaN", "family": "amorphous insulators on GaN and silicon carbide", "design": {"channel": "GaN", "host": "Sn", "guest": "Hf", "share": 0.3, "nitrogen": 0}, "what": "one periodic stack of amorphous Sn₀.₇Hf₀.₃O₂ and GaN(0001), with two interfaces", "formula": "Ga120Hf11Sn26H18N120O83", "method": "Quenched from the melt with the learned potential PET-MAD, and partly relaxed in r²SCAN with the channel's inner planes held. The barriers use this stack's line-up, HSE06 edges for the channel, and dielectric-dependent PBE0 edges for the vibrating glass. The channel is two mirrored halves, whose backs are capped with hydrogen and face each other across a gap.", "check_against_measurements": {"summary": "Barriers for holes were compared with 18 photoemission values from three groups, mostly of simple oxides on GaN. A change of insulator within one group's values was 0.63 eV off, against 1.03 eV for predicting no change, but among the metal oxides alone it was hardly better than predicting no change. Barriers for electrons failed the same check (1.6 eV off, no better than no change), and oxynitrides, the interface's own dipole and the other properties are unchecked.", "properties": {"barrier for holes": {"bar": "missed, with an error in a change of 0.63 eV, where 0.5 was allowed and predicting no change gives 1.03", "least_change_taken_as_resolved": "0.65 eV"}}, "failed": {"barrier for electrons": "an error in a change of 1.63 eV, against a bar of 0.50 and 1.60 for predicting no change"}}, "known_limit": "Against 12 measured cases on GaN and SiC, ten of this method's conduction edges were within about 0.8 eV, as often high as low. MgO's was about 3 eV too low, and that of an oxide of Al and Ti 1.5 eV too high. So a change in the barrier for electrons between insulators was no better than predicting none.", "caveats": ["By our own rule, a cell is partly crystallised if its cations' strongest Bragg peak is over half a perfect crystal's. Glassy ones have 0.15 to 0.4 of it, and some lie between.", "The hybrid's gaps of these glasses can miss those of real films by about 2 eV either way. Silica's is 9.9 eV against a measured 8.9 (Afanas'ev and Stesmans, 2000), and MgO's barriers on GaN are 2.3 eV for holes and 0.1 for electrons, against a measured 1.2 and 2.8 (Supardan and colleagues, 2019)."], "quench_ps": 13.8, "partly_crystallised": false, "strongest_bragg_peak_of_the_cations": 0.198, "barriers_ev": {"electrons": -0.217, "holes": 0.983}, "r2scan_gap_at_one_k_point_ev": 1.869, "largest_force_left_ev_angstrom": 0.073, "structure_from_learned_potential": {"lattice_angstrom": [[9.567, 5.524, 0.0], [-9.567, 5.524, 0.0], [0.0, 0.0, 46.173]], "sites_fractional": [["Ga", 0.9939, 0.4982, 0.6055], ["Ga", 0.1666, 0.8313, 0.6074], ["Ga", 0.998, 0.9968, 0.6087], ["Ga", 0.1639, 0.3309, 0.6082], ["Ga", 0.3305, 0.6612, 0.6069], ["Ga", 0.3303, 0.1657, 0.6059], ["Ga", 0.4974, 0.4978, 0.6087], ["Ga", 0.665, 0.8302, 0.6063], ["Ga", 0.4975, 0.9962, 0.6073], ["Ga", 0.6637, 0.3325, 0.6064], ["Ga", 0.8331, 0.6667, 0.6084], ["Ga", 0.8337, 0.167, 0.6102], ["N", 0.1635, 0.6643, 0.5929], ["N", 0.3329, 0.9988, 0.5937], ["N", 0.1625, 0.1624, 0.5933], ["N", 0.3317, 0.4948, 0.5934], ["N", 0.4972, 0.8302, 0.5933], ["N", 0.4971, 0.332, 0.5933], ["N", 0.6655, 0.6636, 0.5939], ["N", 0.833, 0.0008, 0.5946], ["N", 0.6658, 0.1643, 0.5946], ["N", 0.8285, 0.4999, 0.5929], ["N", 0.9994, 0.8316, 0.5941], ["N", 0.9956, 0.3313, 0.594], ["Ga", 0.1664, 0.6666, 0.5512], ["Ga", 0.3331, 0.9997, 0.5514], ["Ga", 0.1656, 0.1659, 0.5515], ["Ga", 0.3333, 0.4988, 0.5516], ["Ga", 0.4993, 0.8328, 0.5513], ["Ga", 0.4997, 0.3337, 0.5514], ["Ga", 0.6664, 0.6656, 0.5517], ["Ga", 0.8337, 0.0007, 0.5521], ["Ga", 0.6672, 0.1663, 0.552], ["Ga", 0.8326, 0.5004, 0.5511], ["Ga", 0.9996, 0.833, 0.5518], ["Ga", 0.9994, 0.3324, 0.5518], ["N", 0.0, 0.5, 0.5376], ["N", 0.1667, 0.8333, 0.5376], ["N", 0.0, 0.0, 0.5376], ["N", 0.1667, 0.3333, 0.5376], ["N", 0.3333, 0.6667, 0.5376], ["N", 0.3333, 0.1667, 0.5376], ["N", 0.5, 0.5, 0.5376], ["N", 0.6667, 0.8333, 0.5376], ["N", 0.5, 0.0, 0.5376], ["N", 0.6667, 0.3333, 0.5376], ["N", 0.8333, 0.6667, 0.5376], ["N", 0.8333, 0.1667, 0.5376], ["Ga", 0.0, 0.5, 0.4952], ["Ga", 0.1667, 0.8333, 0.4952], ["Ga", 0.0, 0.0, 0.4952], ["Ga", 0.1667, 0.3333, 0.4952], ["Ga", 0.3333, 0.6667, 0.4952], ["Ga", 0.3333, 0.1667, 0.4952], ["Ga", 0.5, 0.5, 0.4952], ["Ga", 0.6667, 0.8333, 0.4952], ["Ga", 0.5, 0.0, 0.4952], ["Ga", 0.6667, 0.3333, 0.4952], ["Ga", 0.8333, 0.6667, 0.4952], ["Ga", 0.8333, 0.1667, 0.4952], ["N", 0.1667, 0.6667, 0.4813], ["N", 0.3333, 1.0, 0.4813], ["N", 0.1667, 0.1667, 0.4813], ["N", 0.3333, 0.5, 0.4813], ["N", 0.5, 0.8333, 0.4813], ["N", 0.5, 0.3333, 0.4813], ["N", 0.6667, 0.6667, 0.4813], ["N", 0.8333, 1.0, 0.4813], ["N", 0.6667, 0.1667, 0.4813], ["N", 0.8333, 0.5, 0.4813], ["N", 0.0, 0.8333, 0.4813], ["N", 1.0, 0.3333, 0.4813], ["Ga", 0.1667, 0.6667, 0.4389], ["Ga", 0.3333, 1.0, 0.4389], ["Ga", 0.1667, 0.1667, 0.4389], ["Ga", 0.3333, 0.5, 0.4389], ["Ga", 0.5, 0.8333, 0.4389], ["Ga", 0.5, 0.3333, 0.4389], ["Ga", 0.6667, 0.6667, 0.4389], ["Ga", 0.8333, 1.0, 0.4389], ["Ga", 0.6667, 0.1667, 0.4389], ["Ga", 0.8333, 0.5, 0.4389], ["Ga", 0.0, 0.8333, 0.4389], ["Ga", 1.0, 0.3333, 0.4389], ["N", 0.0, 0.5, 0.4251], ["N", 0.1667, 0.8333, 0.4251], ["N", 0.0, 0.0, 0.4251], ["N", 0.1667, 0.3333, 0.4251], ["N", 0.3333, 0.6667, 0.4251], ["N", 0.3333, 0.1667, 0.4251], ["N", 0.5, 0.5, 0.4251], ["N", 0.6667, 0.8333, 0.4251], ["N", 0.5, 0.0, 0.4251], ["N", 0.6667, 0.3333, 0.4251], ["N", 0.8333, 0.6667, 0.4251], ["N", 0.8333, 0.1667, 0.4251], ["Ga", 0.0, 0.5, 0.3827], ["Ga", 0.1667, 0.8333, 0.3827], ["Ga", 0.0, 0.0, 0.3827], ["Ga", 0.1667, 0.3333, 0.3827], ["Ga", 0.3333, 0.6667, 0.3827], ["Ga", 0.3333, 0.1667, 0.3827], ["Ga", 0.5, 0.5, 0.3827], ["Ga", 0.6667, 0.8333, 0.3827], ["Ga", 0.5, 0.0, 0.3827], ["Ga", 0.6667, 0.3333, 0.3827], ["Ga", 0.8333, 0.6667, 0.3827], ["Ga", 0.8333, 0.1667, 0.3827], ["N", 0.1667, 0.6667, 0.3688], ["N", 0.3333, 1.0, 0.3688], ["N", 0.1667, 0.1667, 0.3688], ["N", 0.3333, 0.5, 0.3688], ["N", 0.5, 0.8333, 0.3688], ["N", 0.5, 0.3333, 0.3688], ["N", 0.6667, 0.6667, 0.3688], ["N", 0.8333, 1.0, 0.3688], ["N", 0.6667, 0.1667, 0.3688], ["N", 0.8333, 0.5, 0.3688], ["N", 0.0, 0.8333, 0.3688], ["N", 1.0, 0.3333, 0.3688], ["H", 0.3333, 1.0, 0.3467], ["H", 0.1667, 0.1667, 0.3467], ["H", 0.3333, 0.5, 0.3467], ["H", 0.5, 0.8333, 0.3467], ["H", 0.6667, 0.6667, 0.3467], ["H", 0.6667, 0.1667, 0.3467], ["H", 0.8333, 0.5, 0.3467], ["H", 0.0, 0.8333, 0.3467], ["H", 1.0, 0.3333, 0.3467], ["Ga", 0.9983, 0.4993, 0.0008], ["Ga", 0.1675, 0.8343, 0.999], ["Ga", 0.9999, 0.9959, 0.9993], ["Ga", 0.1641, 0.3313, 0.9991], ["Ga", 0.3368, 0.665, 0.9989], ["Ga", 0.3349, 0.1698, 0.0001], ["Ga", 0.499, 0.4996, 0.0024], ["Ga", 0.6702, 0.8287, 0.9984], ["Ga", 0.4989, 0.9967, 0.9989], ["Ga", 0.6652, 0.3326, 0.0019], ["Ga", 0.8349, 0.667, 0.0019], ["Ga", 0.8325, 0.1654, 0.9993], ["N", 0.169, 0.6672, 0.0124], ["N", 0.3353, 0.0015, 0.0133], ["N", 0.1653, 0.1645, 0.0134], ["N", 0.3291, 0.4981, 0.0143], ["N", 0.5038, 0.8329, 0.013], ["N", 0.4992, 0.3323, 0.015], ["N", 0.668, 0.6652, 0.0152], ["N", 0.8339, 0.999, 0.0125], ["N", 0.6648, 0.1633, 0.0134], ["N", 0.8325, 0.4985, 0.0148], ["N", 0.0031, 0.8328, 0.0147], ["N", 0.997, 0.3317, 0.014], ["Ga", 0.1675, 0.6671, 0.0555], ["Ga", 0.3339, 0.0003, 0.0557], ["Ga", 0.1664, 0.1664, 0.0557], ["Ga", 0.332, 0.4997, 0.0562], ["Ga", 0.501, 0.8333, 0.0555], ["Ga", 0.4995, 0.3329, 0.0568], ["Ga", 0.6671, 0.667, 0.0567], ["Ga", 0.8335, 0.9997, 0.0554], ["Ga", 0.6664, 0.1656, 0.0559], ["Ga", 0.8334, 0.4999, 0.0567], ["Ga", 0.0011, 0.8338, 0.0564], ["Ga", 0.9997, 0.3328, 0.056], ["N", 0.0, 0.5, 0.0701], ["N", 0.1667, 0.8333, 0.0701], ["N", 0.0, 0.0, 0.0701], ["N", 0.1667, 0.3333, 0.0701], ["N", 0.3333, 0.6667, 0.0701], ["N", 0.3333, 0.1667, 0.0701], ["N", 0.5, 0.5, 0.0701], ["N", 0.6667, 0.8333, 0.0701], ["N", 0.5, 0.0, 0.0701], ["N", 0.6667, 0.3333, 0.0701], ["N", 0.8333, 0.6667, 0.0701], ["N", 0.8333, 0.1667, 0.0701], ["Ga", 0.0, 0.5, 0.1125], ["Ga", 0.1667, 0.8333, 0.1125], ["Ga", 0.0, 0.0, 0.1125], ["Ga", 0.1667, 0.3333, 0.1125], ["Ga", 0.3333, 0.6667, 0.1125], ["Ga", 0.3333, 0.1667, 0.1125], ["Ga", 0.5, 0.5, 0.1125], ["Ga", 0.6667, 0.8333, 0.1125], ["Ga", 0.5, 0.0, 0.1125], ["Ga", 0.6667, 0.3333, 0.1125], ["Ga", 0.8333, 0.6667, 0.1125], ["Ga", 0.8333, 0.1667, 0.1125], ["N", 0.1667, 0.6667, 0.1264], ["N", 0.3333, 1.0, 0.1264], ["N", 0.1667, 0.1667, 0.1264], ["N", 0.3333, 0.5, 0.1264], ["N", 0.5, 0.8333, 0.1264], ["N", 0.5, 0.3333, 0.1264], ["N", 0.6667, 0.6667, 0.1264], ["N", 0.8333, 1.0, 0.1264], ["N", 0.6667, 0.1667, 0.1264], ["N", 0.8333, 0.5, 0.1264], ["N", 0.0, 0.8333, 0.1264], ["N", 1.0, 0.3333, 0.1264], ["Ga", 0.1667, 0.6667, 0.1687], ["Ga", 0.3333, 1.0, 0.1687], ["Ga", 0.1667, 0.1667, 0.1687], ["Ga", 0.3333, 0.5, 0.1687], ["Ga", 0.5, 0.8333, 0.1687], ["Ga", 0.5, 0.3333, 0.1687], ["Ga", 0.6667, 0.6667, 0.1687], ["Ga", 0.8333, 1.0, 0.1687], ["Ga", 0.6667, 0.1667, 0.1687], ["Ga", 0.8333, 0.5, 0.1687], ["Ga", 0.0, 0.8333, 0.1687], ["Ga", 1.0, 0.3333, 0.1687], ["N", 0.0, 0.5, 0.1826], ["N", 0.1667, 0.8333, 0.1826], ["N", 0.0, 0.0, 0.1826], ["N", 0.1667, 0.3333, 0.1826], ["N", 0.3333, 0.6667, 0.1826], ["N", 0.3333, 0.1667, 0.1826], ["N", 0.5, 0.5, 0.1826], ["N", 0.6667, 0.8333, 0.1826], ["N", 0.5, 0.0, 0.1826], ["N", 0.6667, 0.3333, 0.1826], ["N", 0.8333, 0.6667, 0.1826], ["N", 0.8333, 0.1667, 0.1826], ["Ga", 0.0, 0.5, 0.225], ["Ga", 0.1667, 0.8333, 0.225], ["Ga", 0.0, 0.0, 0.225], ["Ga", 0.1667, 0.3333, 0.225], ["Ga", 0.3333, 0.6667, 0.225], ["Ga", 0.3333, 0.1667, 0.225], ["Ga", 0.5, 0.5, 0.225], ["Ga", 0.6667, 0.8333, 0.225], ["Ga", 0.5, 0.0, 0.225], ["Ga", 0.6667, 0.3333, 0.225], ["Ga", 0.8333, 0.6667, 0.225], ["Ga", 0.8333, 0.1667, 0.225], ["N", 0.1667, 0.6667, 0.2389], ["N", 0.3333, 1.0, 0.2389], ["N", 0.1667, 0.1667, 0.2389], ["N", 0.3333, 0.5, 0.2389], ["N", 0.5, 0.8333, 0.2389], ["N", 0.5, 0.3333, 0.2389], ["N", 0.6667, 0.6667, 0.2389], ["N", 0.8333, 1.0, 0.2389], ["N", 0.6667, 0.1667, 0.2389], ["N", 0.8333, 0.5, 0.2389], ["N", 0.0, 0.8333, 0.2389], ["N", 1.0, 0.3333, 0.2389], ["H", 0.3333, 1.0, 0.261], ["H", 0.1667, 0.1667, 0.261], ["H", 0.3333, 0.5, 0.261], ["H", 0.5, 0.8333, 0.261], ["H", 0.6667, 0.6667, 0.261], ["H", 0.6667, 0.1667, 0.261], ["H", 0.8333, 0.5, 0.261], ["H", 0.0, 0.8333, 0.261], ["H", 1.0, 0.3333, 0.261], ["O", 0.4719, 0.7895, 0.9089], ["Hf", 0.6032, 0.6605, 0.6802], ["O", 0.8917, 0.9098, 0.8082], ["Hf", 0.0141, 0.3867, 0.8389], ["O", 0.1757, 0.4508, 0.8055], ["O", 0.7455, 0.0743, 0.7055], ["O", 0.7774, 0.217, 0.841], ["O", 0.5207, 0.7889, 0.691], ["O", 0.7985, 0.3467, 0.7002], ["O", 0.9783, 0.4884, 0.9605], ["O", 0.2999, 0.6285, 0.6451], ["O", 0.7001, 0.7834, 0.9054], ["O", 0.0808, 0.349, 0.9006], ["O", 0.3368, 0.1895, 0.9594], ["Sn", 0.9886, 0.0728, 0.8356], ["O", 0.0038, 0.9638, 0.9599], ["O", 0.5234, 0.3582, 0.7414], ["Sn", 0.1554, 0.1662, 0.6715], ["O", 0.8422, 0.6732, 0.6491], ["Hf", 0.7401, 0.0322, 0.7481], ["O", 0.5003, 0.9941, 0.9577], ["O", 0.3218, 0.9163, 0.8072], ["O", 0.9931, 0.8401, 0.729], ["O", 0.4947, 0.1327, 0.8558], ["O", 0.8218, 0.3396, 0.9169], ["Sn", 0.1255, 0.8486, 0.8205], ["Sn", 0.0589, 0.6523, 0.8782], ["O", 0.4799, 0.148, 0.6922], ["O", 0.4469, 0.7055, 0.7934], ["Sn", 0.0879, 0.3123, 0.7712], ["O", 0.6778, 0.3506, 0.7894], ["O", 0.8277, 0.9818, 0.8609], ["Hf", 0.6471, 0.8983, 0.8804], ["O", 0.6608, 0.5335, 0.9243], ["O", 0.9203, 0.4423, 0.8082], ["O", 0.8608, 0.5369, 0.7491], ["Sn", 0.8196, 0.4987, 0.6722], ["O", 0.6788, 0.4245, 0.852], ["O", 0.9607, 0.6816, 0.8381], ["Sn", 0.3257, 0.8131, 0.9322], ["O", 0.3989, 0.4693, 0.913], ["O", 0.5056, 0.4952, 0.6487], ["O", 0.822, 0.1753, 0.9584], ["O", 0.8648, 0.6719, 0.9627], ["O", 0.2467, 0.4843, 0.7431], ["O", 0.6619, 0.3492, 0.6462], ["Sn", 0.3106, 0.0541, 0.8717], ["Hf", 0.6879, 0.2766, 0.8721], ["Hf", 0.6913, 0.3488, 0.744], ["O", 0.8914, 0.2711, 0.7582], ["O", 0.9724, 0.5028, 0.6454], ["Hf", 0.1564, 0.6275, 0.6688], ["O", 0.0417, 0.8087, 0.7804], ["O", 0.3288, 0.3056, 0.6946], ["O", 0.1672, 0.9954, 0.6895], ["O", 0.2867, 0.1967, 0.8989], ["O", 0.0317, 0.9386, 0.907], ["O", 0.2823, 0.787, 0.6969], ["Sn", 0.6455, 0.9683, 0.67], ["O", 0.9426, 0.0783, 0.7557], ["Sn", 0.3675, 0.6898, 0.7251], ["O", 0.2262, 0.2512, 0.7636], ["Sn", 0.9989, 0.3407, 0.938], ["Sn", 0.7829, 0.5214, 0.8173], ["O", 0.6601, 0.8228, 0.6459], ["Sn", 0.3446, 0.595, 0.8295], ["O", 0.4759, 0.582, 0.7164], ["O", 0.1547, 0.0334, 0.838], ["O", 0.3696, 0.687, 0.959], ["O", 0.511, 0.8739, 0.7437], ["O", 0.1357, 0.315, 0.9603], ["O", 0.6373, 0.1452, 0.7582], ["Sn", 0.438, 0.8824, 0.7819], ["Sn", 0.0442, 0.6965, 0.7417], ["O", 0.4822, 0.4964, 0.9636], ["Sn", 0.2486, 0.3546, 0.8842], ["Hf", 0.1843, 0.0209, 0.9359], ["Sn", 0.7669, 0.2275, 0.7975], ["O", 0.9938, 0.6646, 0.6933], ["O", 0.0886, 0.4645, 0.6939], ["Sn", 0.3633, 0.387, 0.7354], ["O", 0.9251, 0.4512, 0.869], ["O", 0.1053, 0.2595, 0.8525], ["Hf", 0.5231, 0.6623, 0.934], ["O", 0.6535, 0.4943, 0.6925], ["O", 0.6904, 0.6269, 0.8039], ["O", 0.0057, 0.9861, 0.6487], ["O", 0.6527, 0.9879, 0.7952], ["O", 0.5585, 0.2483, 0.9104], ["O", 0.0237, 0.1688, 0.6998], ["O", 0.8089, 0.1503, 0.651], ["Sn", 0.3304, 0.9737, 0.6748], ["O", 0.2023, 0.8465, 0.861], ["O", 0.7852, 0.8029, 0.6945], ["Sn", 0.6667, 0.7942, 0.806], ["Sn", 0.9257, 0.268, 0.6888], ["O", 0.7229, 0.8345, 0.762], ["Sn", 0.6496, 0.1602, 0.9356], ["Sn", 0.9677, 0.8356, 0.6815], ["O", 0.4909, 0.9807, 0.648], ["Sn", 0.495, 0.3192, 0.6723], ["O", 0.1821, 0.8241, 0.6474], ["O", 0.922, 0.6647, 0.9078], ["O", 0.3299, 0.1682, 0.6464], ["Sn", 0.8222, 0.5057, 0.9371], ["O", 0.3817, 0.4737, 0.8539], ["O", 0.9567, 0.2043, 0.8076], ["Hf", 0.8648, 0.8014, 0.929], ["O", 0.3135, 0.9743, 0.9116], ["O", 0.1255, 0.2937, 0.6461], ["O", 0.6872, 0.7964, 0.9597], ["O", 0.5531, 0.776, 0.8438], ["Hf", 0.4784, 0.3558, 0.932], ["O", 0.1688, 0.6545, 0.9122], ["O", 0.6559, 0.332, 0.9615], ["O", 0.1983, 0.8633, 0.9591], ["Sn", 0.9297, 0.8981, 0.7641], ["O", 0.1811, 0.5862, 0.8508], ["O", 0.6662, 0.0758, 0.8979], ["O", 0.233, 0.7279, 0.7529]]}, "structure_after_r2scan": {"lattice_angstrom": [[9.567, 5.524, 0.0], [-9.567, 5.524, 0.0], [0.0, 0.0, 46.173]], "sites_fractional": [["Ga", 0.9952, 0.5001, 0.6054], ["Ga", 0.1673, 0.8328, 0.6073], ["Ga", 0.9992, 0.9983, 0.6085], ["Ga", 0.1648, 0.3322, 0.6079], ["Ga", 0.3315, 0.6627, 0.607], ["Ga", 0.3315, 0.1672, 0.6059], ["Ga", 0.499, 0.4997, 0.6088], ["Ga", 0.6661, 0.8318, 0.6063], ["Ga", 0.4985, 0.9977, 0.6072], ["Ga", 0.6648, 0.3338, 0.6067], ["Ga", 0.8336, 0.6682, 0.6084], ["Ga", 0.8347, 0.1684, 0.6097], ["N", 0.1648, 0.666, 0.593], ["N", 0.3338, 0.0002, 0.5938], ["N", 0.1638, 0.1638, 0.5933], ["N", 0.3331, 0.4966, 0.5936], ["N", 0.4983, 0.8317, 0.5935], ["N", 0.4985, 0.3336, 0.5935], ["N", 0.6665, 0.6652, 0.594], ["N", 0.8342, 0.0022, 0.5946], ["N", 0.6666, 0.1659, 0.5947], ["N", 0.8292, 0.5011, 0.593], ["N", 0.0001, 0.8328, 0.5942], ["N", 0.9969, 0.3331, 0.5941], ["Ga", 0.1667, 0.6668, 0.5512], ["Ga", 0.3334, 0.9999, 0.5514], ["Ga", 0.1659, 0.1662, 0.5514], ["Ga", 0.3334, 0.4992, 0.5517], ["Ga", 0.4995, 0.8329, 0.5513], ["Ga", 0.4999, 0.334, 0.5514], ["Ga", 0.6666, 0.6659, 0.5517], ["Ga", 0.8341, 0.001, 0.552], ["Ga", 0.6672, 0.1666, 0.5519], ["Ga", 0.8327, 0.5007, 0.5511], ["Ga", 0.9999, 0.8333, 0.5518], ["Ga", 0.9994, 0.3327, 0.5517], ["N", 0.0, 0.5, 0.5376], ["N", 0.1667, 0.8333, 0.5376], ["N", 0.0, 0.0, 0.5376], ["N", 0.1667, 0.3333, 0.5376], ["N", 0.3333, 0.6667, 0.5376], ["N", 0.3333, 0.1667, 0.5376], ["N", 0.5, 0.5, 0.5376], ["N", 0.6667, 0.8333, 0.5376], ["N", 0.5, 0.0, 0.5376], ["N", 0.6667, 0.3333, 0.5376], ["N", 0.8333, 0.6667, 0.5376], ["N", 0.8333, 0.1667, 0.5376], ["Ga", 0.0, 0.5, 0.4952], ["Ga", 0.1667, 0.8333, 0.4952], ["Ga", 0.0, 0.0, 0.4952], ["Ga", 0.1667, 0.3333, 0.4952], ["Ga", 0.3333, 0.6667, 0.4952], ["Ga", 0.3333, 0.1667, 0.4952], ["Ga", 0.5, 0.5, 0.4952], ["Ga", 0.6667, 0.8333, 0.4952], ["Ga", 0.5, 0.0, 0.4952], ["Ga", 0.6667, 0.3333, 0.4952], ["Ga", 0.8333, 0.6667, 0.4952], ["Ga", 0.8333, 0.1667, 0.4952], ["N", 0.1667, 0.6667, 0.4813], ["N", 0.3333, 1.0, 0.4813], ["N", 0.1667, 0.1667, 0.4813], ["N", 0.3333, 0.5, 0.4813], ["N", 0.5, 0.8333, 0.4813], ["N", 0.5, 0.3333, 0.4813], ["N", 0.6667, 0.6667, 0.4813], ["N", 0.8333, 1.0, 0.4813], ["N", 0.6667, 0.1667, 0.4813], ["N", 0.8333, 0.5, 0.4813], ["N", 0.0, 0.8333, 0.4813], ["N", 1.0, 0.3333, 0.4813], ["Ga", 0.1667, 0.6667, 0.4389], ["Ga", 0.3333, 1.0, 0.4389], ["Ga", 0.1667, 0.1667, 0.4389], ["Ga", 0.3333, 0.5, 0.4389], ["Ga", 0.5, 0.8333, 0.4389], ["Ga", 0.5, 0.3333, 0.4389], ["Ga", 0.6667, 0.6667, 0.4389], ["Ga", 0.8333, 1.0, 0.4389], ["Ga", 0.6667, 0.1667, 0.4389], ["Ga", 0.8333, 0.5, 0.4389], ["Ga", 0.0, 0.8333, 0.4389], ["Ga", 1.0, 0.3333, 0.4389], ["N", 0.0, 0.5, 0.4251], ["N", 0.1667, 0.8333, 0.4251], ["N", 0.0, 0.0, 0.4251], ["N", 0.1667, 0.3333, 0.4251], ["N", 0.3333, 0.6667, 0.4251], ["N", 0.3333, 0.1667, 0.4251], ["N", 0.5, 0.5, 0.4251], ["N", 0.6667, 0.8333, 0.4251], ["N", 0.5, 0.0, 0.4251], ["N", 0.6667, 0.3333, 0.4251], ["N", 0.8333, 0.6667, 0.4251], ["N", 0.8333, 0.1667, 0.4251], ["Ga", 0.0, 0.5, 0.3827], ["Ga", 0.1667, 0.8333, 0.3827], ["Ga", 0.0, 0.0, 0.3827], ["Ga", 0.1667, 0.3333, 0.3827], ["Ga", 0.3333, 0.6667, 0.3827], ["Ga", 0.3333, 0.1667, 0.3827], ["Ga", 0.5, 0.5, 0.3827], ["Ga", 0.6667, 0.8333, 0.3827], ["Ga", 0.5, 0.0, 0.3827], ["Ga", 0.6667, 0.3333, 0.3827], ["Ga", 0.8333, 0.6667, 0.3827], ["Ga", 0.8333, 0.1667, 0.3827], ["N", 0.1667, 0.6667, 0.3688], ["N", 0.3333, 1.0, 0.3688], ["N", 0.1667, 0.1667, 0.3688], ["N", 0.3333, 0.5, 0.3688], ["N", 0.5, 0.8333, 0.3688], ["N", 0.5, 0.3333, 0.3688], ["N", 0.6667, 0.6667, 0.3688], ["N", 0.8333, 1.0, 0.3688], ["N", 0.6667, 0.1667, 0.3688], ["N", 0.8333, 0.5, 0.3688], ["N", 0.0, 0.8333, 0.3688], ["N", 1.0, 0.3333, 0.3688], ["H", 0.3333, 1.0, 0.3467], ["H", 0.1667, 0.1667, 0.3467], ["H", 0.3333, 0.5, 0.3467], ["H", 0.5, 0.8333, 0.3467], ["H", 0.6667, 0.6667, 0.3467], ["H", 0.6667, 0.1667, 0.3467], ["H", 0.8333, 0.5, 0.3467], ["H", 0.0, 0.8333, 0.3467], ["H", 1.0, 0.3333, 0.3467], ["Ga", 0.0002, 0.502, 0.0012], ["Ga", 0.169, 0.8369, 0.999], ["Ga", 0.002, 0.9988, 0.9997], ["Ga", 0.1653, 0.3337, 0.9996], ["Ga", 0.3386, 0.6678, 0.9989], ["Ga", 0.3367, 0.1723, 0.0001], ["Ga", 0.5002, 0.5019, 0.0025], ["Ga", 0.6721, 0.8311, 0.9987], ["Ga", 0.5011, 0.9996, 0.9989], ["Ga", 0.6668, 0.3352, 0.0019], ["Ga", 0.8369, 0.6698, 0.0022], ["Ga", 0.834, 0.1681, 0.9993], ["N", 0.171, 0.6701, 0.0125], ["N", 0.337, 0.0038, 0.0132], ["N", 0.1675, 0.1674, 0.0135], ["N", 0.3308, 0.5007, 0.0144], ["N", 0.5058, 0.8355, 0.013], ["N", 0.5008, 0.3347, 0.015], ["N", 0.6695, 0.6673, 0.0152], ["N", 0.8357, 0.0017, 0.0126], ["N", 0.6665, 0.1661, 0.0134], ["N", 0.8341, 0.5009, 0.0149], ["N", 0.005, 0.8355, 0.0149], ["N", 0.998, 0.334, 0.0142], ["Ga", 0.1678, 0.6677, 0.0556], ["Ga", 0.334, 0.0006, 0.0557], ["Ga", 0.1667, 0.1668, 0.0558], ["Ga", 0.3321, 0.5001, 0.0562], ["Ga", 0.5011, 0.8337, 0.0555], ["Ga", 0.4997, 0.3332, 0.0568], ["Ga", 0.6671, 0.6672, 0.0567], ["Ga", 0.8336, 0.0, 0.0555], ["Ga", 0.6665, 0.1659, 0.0559], ["Ga", 0.8335, 0.5002, 0.0568], ["Ga", 0.0013, 0.8341, 0.0565], ["Ga", 0.9997, 0.3331, 0.0561], ["N", 0.0, 0.5, 0.0701], ["N", 0.1667, 0.8333, 0.0701], ["N", 0.0, 0.0, 0.0701], ["N", 0.1667, 0.3333, 0.0701], ["N", 0.3333, 0.6667, 0.0701], ["N", 0.3333, 0.1667, 0.0701], ["N", 0.5, 0.5, 0.0701], ["N", 0.6667, 0.8333, 0.0701], ["N", 0.5, 0.0, 0.0701], ["N", 0.6667, 0.3333, 0.0701], ["N", 0.8333, 0.6667, 0.0701], ["N", 0.8333, 0.1667, 0.0701], ["Ga", 0.0, 0.5, 0.1125], ["Ga", 0.1667, 0.8333, 0.1125], ["Ga", 0.0, 0.0, 0.1125], ["Ga", 0.1667, 0.3333, 0.1125], ["Ga", 0.3333, 0.6667, 0.1125], ["Ga", 0.3333, 0.1667, 0.1125], ["Ga", 0.5, 0.5, 0.1125], ["Ga", 0.6667, 0.8333, 0.1125], ["Ga", 0.5, 0.0, 0.1125], ["Ga", 0.6667, 0.3333, 0.1125], ["Ga", 0.8333, 0.6667, 0.1125], ["Ga", 0.8333, 0.1667, 0.1125], ["N", 0.1667, 0.6667, 0.1264], ["N", 0.3333, 1.0, 0.1264], ["N", 0.1667, 0.1667, 0.1264], ["N", 0.3333, 0.5, 0.1264], ["N", 0.5, 0.8333, 0.1264], ["N", 0.5, 0.3333, 0.1264], ["N", 0.6667, 0.6667, 0.1264], ["N", 0.8333, 1.0, 0.1264], ["N", 0.6667, 0.1667, 0.1264], ["N", 0.8333, 0.5, 0.1264], ["N", 0.0, 0.8333, 0.1264], ["N", 1.0, 0.3333, 0.1264], ["Ga", 0.1667, 0.6667, 0.1687], ["Ga", 0.3333, 1.0, 0.1687], ["Ga", 0.1667, 0.1667, 0.1687], ["Ga", 0.3333, 0.5, 0.1687], ["Ga", 0.5, 0.8333, 0.1687], ["Ga", 0.5, 0.3333, 0.1687], ["Ga", 0.6667, 0.6667, 0.1687], ["Ga", 0.8333, 1.0, 0.1687], ["Ga", 0.6667, 0.1667, 0.1687], ["Ga", 0.8333, 0.5, 0.1687], ["Ga", 0.0, 0.8333, 0.1687], ["Ga", 1.0, 0.3333, 0.1687], ["N", 0.0, 0.5, 0.1826], ["N", 0.1667, 0.8333, 0.1826], ["N", 0.0, 0.0, 0.1826], ["N", 0.1667, 0.3333, 0.1826], ["N", 0.3333, 0.6667, 0.1826], ["N", 0.3333, 0.1667, 0.1826], ["N", 0.5, 0.5, 0.1826], ["N", 0.6667, 0.8333, 0.1826], ["N", 0.5, 0.0, 0.1826], ["N", 0.6667, 0.3333, 0.1826], ["N", 0.8333, 0.6667, 0.1826], ["N", 0.8333, 0.1667, 0.1826], ["Ga", 0.0, 0.5, 0.225], ["Ga", 0.1667, 0.8333, 0.225], ["Ga", 0.0, 0.0, 0.225], ["Ga", 0.1667, 0.3333, 0.225], ["Ga", 0.3333, 0.6667, 0.225], ["Ga", 0.3333, 0.1667, 0.225], ["Ga", 0.5, 0.5, 0.225], ["Ga", 0.6667, 0.8333, 0.225], ["Ga", 0.5, 0.0, 0.225], ["Ga", 0.6667, 0.3333, 0.225], ["Ga", 0.8333, 0.6667, 0.225], ["Ga", 0.8333, 0.1667, 0.225], ["N", 0.1667, 0.6667, 0.2389], ["N", 0.3333, 1.0, 0.2389], ["N", 0.1667, 0.1667, 0.2389], ["N", 0.3333, 0.5, 0.2389], ["N", 0.5, 0.8333, 0.2389], ["N", 0.5, 0.3333, 0.2389], ["N", 0.6667, 0.6667, 0.2389], ["N", 0.8333, 1.0, 0.2389], ["N", 0.6667, 0.1667, 0.2389], ["N", 0.8333, 0.5, 0.2389], ["N", 0.0, 0.8333, 0.2389], ["N", 1.0, 0.3333, 0.2389], ["H", 0.3333, 1.0, 0.261], ["H", 0.1667, 0.1667, 0.261], ["H", 0.3333, 0.5, 0.261], ["H", 0.5, 0.8333, 0.261], ["H", 0.6667, 0.6667, 0.261], ["H", 0.6667, 0.1667, 0.261], ["H", 0.8333, 0.5, 0.261], ["H", 0.0, 0.8333, 0.261], ["H", 1.0, 0.3333, 0.261], ["O", 0.4757, 0.7956, 0.9091], ["Hf", 0.6091, 0.6661, 0.6802], ["O", 0.8923, 0.9233, 0.8079], ["Hf", 0.0176, 0.3971, 0.8381], ["O", 0.1797, 0.461, 0.8049], ["O", 0.7484, 0.0802, 0.7054], ["O", 0.7769, 0.2247, 0.8403], ["O", 0.526, 0.7955, 0.6911], ["O", 0.8026, 0.3531, 0.7004], ["O", 0.9808, 0.4933, 0.9609], ["O", 0.3033, 0.6366, 0.6454], ["O", 0.704, 0.7911, 0.9054], ["O", 0.0874, 0.3552, 0.9017], ["O", 0.3402, 0.194, 0.9595], ["Sn", 0.9911, 0.0833, 0.8357], ["O", 0.0083, 0.969, 0.9604], ["O", 0.5218, 0.3649, 0.7418], ["Sn", 0.1588, 0.1707, 0.6714], ["O", 0.8416, 0.6764, 0.6492], ["Hf", 0.7426, 0.045, 0.7483], ["O", 0.5043, 0.9998, 0.9577], ["O", 0.3229, 0.9249, 0.8075], ["O", 0.9975, 0.8502, 0.7292], ["O", 0.4978, 0.1447, 0.8556], ["O", 0.8255, 0.346, 0.917], ["Sn", 0.1273, 0.8588, 0.8212], ["Sn", 0.062, 0.6598, 0.8783], ["O", 0.4821, 0.1519, 0.6927], ["O", 0.4486, 0.7159, 0.793], ["Sn", 0.0897, 0.3201, 0.7711], ["O", 0.68, 0.3659, 0.7891], ["O", 0.8318, 0.9922, 0.8613], ["Hf", 0.6505, 0.9047, 0.8805], ["O", 0.6649, 0.5409, 0.9248], ["O", 0.9222, 0.4536, 0.8081], ["O", 0.8659, 0.5497, 0.7491], ["Sn", 0.8229, 0.5038, 0.6722], ["O", 0.6833, 0.4355, 0.8524], ["O", 0.9634, 0.6912, 0.8384], ["Sn", 0.3297, 0.8194, 0.9322], ["O", 0.4046, 0.4755, 0.9125], ["O", 0.5099, 0.4995, 0.649], ["O", 0.8239, 0.1799, 0.9584], ["O", 0.8693, 0.6771, 0.9631], ["O", 0.2518, 0.4983, 0.7427], ["O", 0.6648, 0.3526, 0.6465], ["Sn", 0.3153, 0.062, 0.8723], ["Hf", 0.6927, 0.2864, 0.872], ["Hf", 0.694, 0.3633, 0.7433], ["O", 0.8946, 0.2808, 0.7582], ["O", 0.9756, 0.5104, 0.6453], ["Hf", 0.1585, 0.6324, 0.6691], ["O", 0.043, 0.819, 0.7811], ["O", 0.3312, 0.3104, 0.6946], ["O", 0.1706, 0.0006, 0.6899], ["O", 0.2886, 0.2028, 0.8989], ["O", 0.034, 0.9432, 0.9072], ["O", 0.285, 0.7932, 0.6972], ["Sn", 0.6481, 0.9739, 0.6698], ["O", 0.9458, 0.0887, 0.7554], ["Sn", 0.3754, 0.7018, 0.7248], ["O", 0.2301, 0.2633, 0.7636], ["Sn", 0.0013, 0.3464, 0.9384], ["Sn", 0.7842, 0.5336, 0.8175], ["O", 0.6636, 0.8281, 0.646], ["Sn", 0.3481, 0.6048, 0.8292], ["O", 0.4826, 0.5909, 0.7165], ["O", 0.1558, 0.0425, 0.8383], ["O", 0.3727, 0.6919, 0.959], ["O", 0.5139, 0.8865, 0.7435], ["O", 0.1362, 0.3196, 0.9609], ["O", 0.6419, 0.1612, 0.7575], ["Sn", 0.4346, 0.8891, 0.7814], ["Sn", 0.0495, 0.7091, 0.7425], ["O", 0.4844, 0.5005, 0.9637], ["Sn", 0.2524, 0.3622, 0.8841], ["Hf", 0.1866, 0.026, 0.9361], ["Sn", 0.7679, 0.2417, 0.7971], ["O", 0.9965, 0.6704, 0.6935], ["O", 0.0893, 0.4666, 0.6934], ["Sn", 0.3645, 0.3968, 0.735], ["O", 0.9303, 0.4582, 0.8692], ["O", 0.1065, 0.2698, 0.8528], ["Hf", 0.5265, 0.6677, 0.9341], ["O", 0.6576, 0.497, 0.6932], ["O", 0.6922, 0.6402, 0.8047], ["O", 0.0092, 0.9907, 0.6487], ["O", 0.6512, 0.9973, 0.7945], ["O", 0.5622, 0.2552, 0.9103], ["O", 0.0258, 0.1726, 0.6996], ["O", 0.8122, 0.1547, 0.6508], ["Sn", 0.3324, 0.9793, 0.6747], ["O", 0.2059, 0.8556, 0.8614], ["O", 0.7904, 0.8077, 0.6946], ["Sn", 0.6686, 0.8075, 0.8056], ["Sn", 0.9277, 0.2715, 0.6884], ["O", 0.7247, 0.8452, 0.7617], ["Sn", 0.6524, 0.1658, 0.9355], ["Sn", 0.9722, 0.8406, 0.6811], ["O", 0.4932, 0.9864, 0.6482], ["Sn", 0.4982, 0.3231, 0.6726], ["O", 0.1822, 0.8293, 0.6475], ["O", 0.9257, 0.6695, 0.9081], ["O", 0.3333, 0.1709, 0.6467], ["Sn", 0.8256, 0.5114, 0.9374], ["O", 0.3827, 0.4827, 0.8536], ["O", 0.9597, 0.215, 0.8077], ["Hf", 0.867, 0.8061, 0.9292], ["O", 0.3197, 0.9826, 0.912], ["O", 0.1316, 0.2986, 0.646], ["O", 0.6906, 0.8004, 0.9599], ["O", 0.5549, 0.7858, 0.8436], ["Hf", 0.4812, 0.3612, 0.9322], ["O", 0.1728, 0.6618, 0.9122], ["O", 0.6587, 0.337, 0.9615], ["O", 0.2009, 0.8677, 0.9591], ["Sn", 0.9309, 0.9075, 0.764], ["O", 0.1837, 0.596, 0.8501], ["O", 0.6684, 0.0818, 0.8978], ["O", 0.2386, 0.7412, 0.7536]]}, "definitions": "The barrier for holes is the channel's valence edge less the insulator's, and that for electrons is the insulator's conduction edge less the channel's. By our own rule, the glass's valence edge passes over one filled level for every 20 anions, which in oxides usually puts it 0.2 to 0.7 eV under the highest, and with nitrogen can put it further. Its conduction edge passes over up to as many empty levels that are spread over fewer than ten atoms.", "run_times": ["r²SCAN and HSE06 on the channel's crystal (4 atoms): 11 s on 16 vCPUs (Intel Xeon).", "melt, quench and vibrations of the glass with PET-MAD, 6 runs (108 atoms): 1,080 to 2,006 s each on 4 vCPUs (AMD EPYC, Intel Xeon).", "r²SCAN relaxation of the glass in the DFT code, 6 runs (108 atoms): 212 to 473 s each on 16 vCPUs (Intel Xeon).", "levels of the glass in the DFT code, once with HSE06 and twice with dielectric-dependent PBE0, 6 runs (108 atoms): 682 to 1,866 s each on 16 vCPUs (Intel Xeon).", "melt and quench of the insulator on the channel with PET-MAD, 10 runs (288 atoms): 807 to 1,310 s each on 16 vCPUs (AMD EPYC, Intel Xeon).", "r²SCAN relaxation of the stack in the DFT code, 10 runs (378 atoms): 413 to 1,434 s each on 16 vCPUs (Intel Xeon)."]}